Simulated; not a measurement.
{"material": "amorphous Hf₀.₇Nb₀.₃O₁.₈₄N₀.₂ on GaN", "family": "amorphous insulators on GaN and silicon carbide", "design": {"channel": "GaN", "host": "Hf", "guest": "Nb", "share": 0.3, "nitrogen": 0.1}, "what": "one periodic stack of amorphous Hf₀.₇Nb₀.₃O₁.₈₄N₀.₂ and GaN(0001), with two interfaces", "formula": "Ga120Hf24Nb10H18N128O70", "method": "Quenched from the melt with the learned potential PET-MAD, and partly relaxed in r²SCAN with the channel's inner planes held. The barriers use this stack's line-up, HSE06 edges for the channel, and dielectric-dependent PBE0 edges for the vibrating glass. The channel is two mirrored halves, whose backs are capped with hydrogen and face each other across a gap.", "check_against_measurements": {"summary": "Barriers for holes were compared with 18 photoemission values from three groups, mostly of simple oxides on GaN. A change of insulator within one group's values was 0.63 eV off, against 1.03 eV for predicting no change, but among the metal oxides alone it was hardly better than predicting no change. Barriers for electrons failed the same check (1.6 eV off, no better than no change), and oxynitrides, the interface's own dipole and the other properties are unchecked.", "properties": {"barrier for holes": {"bar": "missed, with an error in a change of 0.63 eV, where 0.5 was allowed and predicting no change gives 1.03", "least_change_taken_as_resolved": "0.65 eV"}}, "failed": {"barrier for electrons": "an error in a change of 1.63 eV, against a bar of 0.50 and 1.60 for predicting no change"}}, "known_limit": "Against 12 measured cases on GaN and SiC, ten of this method's conduction edges were within about 0.8 eV, as often high as low. MgO's was about 3 eV too low, and that of an oxide of Al and Ti 1.5 eV too high. So a change in the barrier for electrons between insulators was no better than predicting none.", "caveats": ["By our own rule, a cell is partly crystallised if its cations' strongest Bragg peak is over half a perfect crystal's. Glassy ones have 0.15 to 0.4 of it, and some lie between.", "The hybrid's gaps of these glasses can miss those of real films by about 2 eV either way. Silica's is 9.9 eV against a measured 8.9 (Afanas'ev and Stesmans, 2000), and MgO's barriers on GaN are 2.3 eV for holes and 0.1 for electrons, against a measured 1.2 and 2.8 (Supardan and colleagues, 2019)."], "against_photoemission": "This very pair wasn't compared. In the check's HfO₂ on GaN, the barrier for holes is 0.31 eV above the median of 2 series of measurements (whose values span 1.3 eV). Nitrogen moves the valence edge, and this design may miss by another amount.", "quench_ps": 13.8, "partly_crystallised": false, "strongest_bragg_peak_of_the_cations": 0.328, "barriers_ev": {"electrons": 0.933, "holes": 0.657}, "r2scan_gap_at_one_k_point_ev": 2.222, "largest_force_left_ev_angstrom": 0.073, "structure_from_learned_potential": {"lattice_angstrom": [[9.567, 5.524, 0.0], [-9.567, 5.524, 0.0], [0.0, 0.0, 44.348]], "sites_fractional": [["Ga", 0.0023, 0.5022, 0.6316], ["Ga", 0.1687, 0.8311, 0.6334], ["Ga", 0.008, 0.0077, 0.6342], ["Ga", 0.1733, 0.3374, 0.6315], ["Ga", 0.3425, 0.6727, 0.6305], ["Ga", 0.3339, 0.1643, 0.6305], ["Ga", 0.5008, 0.5031, 0.6296], ["Ga", 0.6774, 0.8412, 0.6318], ["Ga", 0.502, 0.9987, 0.6325], ["Ga", 0.6656, 0.3326, 0.634], ["Ga", 0.8301, 0.663, 0.6354], ["Ga", 0.842, 0.1731, 0.6345], ["N", 0.1704, 0.6676, 0.6178], ["N", 0.3329, 0.9968, 0.6177], ["N", 0.1711, 0.1704, 0.6175], ["N", 0.3342, 0.5037, 0.6168], ["N", 0.5102, 0.8392, 0.617], ["N", 0.5006, 0.3323, 0.6176], ["N", 0.6724, 0.6713, 0.618], ["N", 0.8447, 0.0099, 0.6178], ["N", 0.6713, 0.1684, 0.6199], ["N", 0.8324, 0.4991, 0.6188], ["N", 0.0, 0.8335, 0.6214], ["N", 0.0059, 0.3374, 0.6182], ["Ga", 0.167, 0.6667, 0.5739], ["Ga", 0.3331, 0.999, 0.5739], ["Ga", 0.1666, 0.1668, 0.5737], ["Ga", 0.3329, 0.5003, 0.5732], ["Ga", 0.502, 0.8346, 0.5736], ["Ga", 0.5005, 0.3328, 0.5738], ["Ga", 0.6685, 0.6681, 0.5741], ["Ga", 0.8353, 0.0021, 0.5743], ["Ga", 0.6679, 0.1671, 0.575], ["Ga", 0.8326, 0.4999, 0.5746], ["Ga", 0.9995, 0.8333, 0.5754], ["Ga", 0.0003, 0.3333, 0.5742], ["N", 0.0, 0.5, 0.5597], ["N", 0.1667, 0.8333, 0.5597], ["N", 0.0, 0.0, 0.5597], ["N", 0.1667, 0.3333, 0.5597], ["N", 0.3333, 0.6667, 0.5597], ["N", 0.3333, 0.1667, 0.5597], ["N", 0.5, 0.5, 0.5597], ["N", 0.6667, 0.8333, 0.5597], ["N", 0.5, 0.0, 0.5597], ["N", 0.6667, 0.3333, 0.5597], ["N", 0.8333, 0.6667, 0.5597], ["N", 0.8333, 0.1667, 0.5597], ["Ga", 0.0, 0.5, 0.5155], ["Ga", 0.1667, 0.8333, 0.5155], ["Ga", 0.0, 0.0, 0.5155], ["Ga", 0.1667, 0.3333, 0.5155], ["Ga", 0.3333, 0.6667, 0.5155], ["Ga", 0.3333, 0.1667, 0.5155], ["Ga", 0.5, 0.5, 0.5155], ["Ga", 0.6667, 0.8333, 0.5155], ["Ga", 0.5, 0.0, 0.5155], ["Ga", 0.6667, 0.3333, 0.5155], ["Ga", 0.8333, 0.6667, 0.5155], ["Ga", 0.8333, 0.1667, 0.5155], ["N", 0.1667, 0.6667, 0.5011], ["N", 0.3333, 1.0, 0.5011], ["N", 0.1667, 0.1667, 0.5011], ["N", 0.3333, 0.5, 0.5011], ["N", 0.5, 0.8333, 0.5011], ["N", 0.5, 0.3333, 0.5011], ["N", 0.6667, 0.6667, 0.5011], ["N", 0.8333, 1.0, 0.5011], ["N", 0.6667, 0.1667, 0.5011], ["N", 0.8333, 0.5, 0.5011], ["N", 0.0, 0.8333, 0.5011], ["N", 1.0, 0.3333, 0.5011], ["Ga", 0.1667, 0.6667, 0.457], ["Ga", 0.3333, 1.0, 0.457], ["Ga", 0.1667, 0.1667, 0.457], ["Ga", 0.3333, 0.5, 0.457], ["Ga", 0.5, 0.8333, 0.457], ["Ga", 0.5, 0.3333, 0.457], ["Ga", 0.6667, 0.6667, 0.457], ["Ga", 0.8333, 1.0, 0.457], ["Ga", 0.6667, 0.1667, 0.457], ["Ga", 0.8333, 0.5, 0.457], ["Ga", 0.0, 0.8333, 0.457], ["Ga", 1.0, 0.3333, 0.457], ["N", 0.0, 0.5, 0.4425], ["N", 0.1667, 0.8333, 0.4425], ["N", 0.0, 0.0, 0.4425], ["N", 0.1667, 0.3333, 0.4425], ["N", 0.3333, 0.6667, 0.4425], ["N", 0.3333, 0.1667, 0.4425], ["N", 0.5, 0.5, 0.4425], ["N", 0.6667, 0.8333, 0.4425], ["N", 0.5, 0.0, 0.4425], ["N", 0.6667, 0.3333, 0.4425], ["N", 0.8333, 0.6667, 0.4425], ["N", 0.8333, 0.1667, 0.4425], ["Ga", 0.0, 0.5, 0.3984], ["Ga", 0.1667, 0.8333, 0.3984], ["Ga", 0.0, 0.0, 0.3984], ["Ga", 0.1667, 0.3333, 0.3984], ["Ga", 0.3333, 0.6667, 0.3984], ["Ga", 0.3333, 0.1667, 0.3984], ["Ga", 0.5, 0.5, 0.3984], ["Ga", 0.6667, 0.8333, 0.3984], ["Ga", 0.5, 0.0, 0.3984], ["Ga", 0.6667, 0.3333, 0.3984], ["Ga", 0.8333, 0.6667, 0.3984], ["Ga", 0.8333, 0.1667, 0.3984], ["N", 0.1667, 0.6667, 0.384], ["N", 0.3333, 1.0, 0.384], ["N", 0.1667, 0.1667, 0.384], ["N", 0.3333, 0.5, 0.384], ["N", 0.5, 0.8333, 0.384], ["N", 0.5, 0.3333, 0.384], ["N", 0.6667, 0.6667, 0.384], ["N", 0.8333, 1.0, 0.384], ["N", 0.6667, 0.1667, 0.384], ["N", 0.8333, 0.5, 0.384], ["N", 0.0, 0.8333, 0.384], ["N", 1.0, 0.3333, 0.384], ["H", 0.3333, 1.0, 0.361], ["H", 0.1667, 0.1667, 0.361], ["H", 0.3333, 0.5, 0.361], ["H", 0.5, 0.8333, 0.361], ["H", 0.6667, 0.6667, 0.361], ["H", 0.6667, 0.1667, 0.361], ["H", 0.8333, 0.5, 0.361], ["H", 0.0, 0.8333, 0.361], ["H", 1.0, 0.3333, 0.361], ["Ga", 0.9975, 0.4964, 0.9989], ["Ga", 0.1608, 0.8314, 0.001], ["Ga", 0.9943, 0.9945, 0.0053], ["Ga", 0.1577, 0.3311, 0.0011], ["Ga", 0.3249, 0.6712, 0.999], ["Ga", 0.3253, 0.166, 0.0018], ["Ga", 0.496, 0.5023, 0.0013], ["Ga", 0.661, 0.8347, 0.999], ["Ga", 0.4934, 0.0021, 0.9998], ["Ga", 0.6595, 0.3323, 0.9997], ["Ga", 0.8266, 0.6626, 0.001], ["Ga", 0.83, 0.1663, 0.0], ["N", 0.1609, 0.6653, 0.0148], ["N", 0.3272, 0.9994, 0.0147], ["N", 0.161, 0.1667, 0.0162], ["N", 0.3271, 0.5026, 0.0128], ["N", 0.4938, 0.8346, 0.0138], ["N", 0.4941, 0.3343, 0.0147], ["N", 0.6628, 0.6697, 0.0148], ["N", 0.8266, 0.9975, 0.0148], ["N", 0.6617, 0.1675, 0.014], ["N", 0.8292, 0.4957, 0.0137], ["N", 0.9937, 0.826, 0.0164], ["N", 0.9931, 0.3302, 0.0155], ["Ga", 0.166, 0.6661, 0.0585], ["Ga", 0.3329, 0.9997, 0.0587], ["Ga", 0.1667, 0.1674, 0.0596], ["Ga", 0.3324, 0.5008, 0.0581], ["Ga", 0.4992, 0.8334, 0.0581], ["Ga", 0.4998, 0.3336, 0.0588], ["Ga", 0.6668, 0.6679, 0.0587], ["Ga", 0.8314, 0.9997, 0.0589], ["Ga", 0.6662, 0.167, 0.0582], ["Ga", 0.8333, 0.4991, 0.0581], ["Ga", 0.9995, 0.8315, 0.0597], ["Ga", 0.9989, 0.3329, 0.0588], ["N", 0.0, 0.5, 0.073], ["N", 0.1667, 0.8333, 0.073], ["N", 0.0, 0.0, 0.073], ["N", 0.1667, 0.3333, 0.073], ["N", 0.3333, 0.6667, 0.073], ["N", 0.3333, 0.1667, 0.073], ["N", 0.5, 0.5, 0.073], ["N", 0.6667, 0.8333, 0.073], ["N", 0.5, 0.0, 0.073], ["N", 0.6667, 0.3333, 0.073], ["N", 0.8333, 0.6667, 0.073], ["N", 0.8333, 0.1667, 0.073], ["Ga", 0.0, 0.5, 0.1171], ["Ga", 0.1667, 0.8333, 0.1171], ["Ga", 0.0, 0.0, 0.1171], ["Ga", 0.1667, 0.3333, 0.1171], ["Ga", 0.3333, 0.6667, 0.1171], ["Ga", 0.3333, 0.1667, 0.1171], ["Ga", 0.5, 0.5, 0.1171], ["Ga", 0.6667, 0.8333, 0.1171], ["Ga", 0.5, 0.0, 0.1171], ["Ga", 0.6667, 0.3333, 0.1171], ["Ga", 0.8333, 0.6667, 0.1171], ["Ga", 0.8333, 0.1667, 0.1171], ["N", 0.1667, 0.6667, 0.1316], ["N", 0.3333, 1.0, 0.1316], ["N", 0.1667, 0.1667, 0.1316], ["N", 0.3333, 0.5, 0.1316], ["N", 0.5, 0.8333, 0.1316], ["N", 0.5, 0.3333, 0.1316], ["N", 0.6667, 0.6667, 0.1316], ["N", 0.8333, 1.0, 0.1316], ["N", 0.6667, 0.1667, 0.1316], ["N", 0.8333, 0.5, 0.1316], ["N", 0.0, 0.8333, 0.1316], ["N", 1.0, 0.3333, 0.1316], ["Ga", 0.1667, 0.6667, 0.1757], ["Ga", 0.3333, 1.0, 0.1757], ["Ga", 0.1667, 0.1667, 0.1757], ["Ga", 0.3333, 0.5, 0.1757], ["Ga", 0.5, 0.8333, 0.1757], ["Ga", 0.5, 0.3333, 0.1757], ["Ga", 0.6667, 0.6667, 0.1757], ["Ga", 0.8333, 1.0, 0.1757], ["Ga", 0.6667, 0.1667, 0.1757], ["Ga", 0.8333, 0.5, 0.1757], ["Ga", 0.0, 0.8333, 0.1757], ["Ga", 1.0, 0.3333, 0.1757], ["N", 0.0, 0.5, 0.1901], ["N", 0.1667, 0.8333, 0.1901], ["N", 0.0, 0.0, 0.1901], ["N", 0.1667, 0.3333, 0.1901], ["N", 0.3333, 0.6667, 0.1901], ["N", 0.3333, 0.1667, 0.1901], ["N", 0.5, 0.5, 0.1901], ["N", 0.6667, 0.8333, 0.1901], ["N", 0.5, 0.0, 0.1901], ["N", 0.6667, 0.3333, 0.1901], ["N", 0.8333, 0.6667, 0.1901], ["N", 0.8333, 0.1667, 0.1901], ["Ga", 0.0, 0.5, 0.2343], ["Ga", 0.1667, 0.8333, 0.2343], ["Ga", 0.0, 0.0, 0.2343], ["Ga", 0.1667, 0.3333, 0.2343], ["Ga", 0.3333, 0.6667, 0.2343], ["Ga", 0.3333, 0.1667, 0.2343], ["Ga", 0.5, 0.5, 0.2343], ["Ga", 0.6667, 0.8333, 0.2343], ["Ga", 0.5, 0.0, 0.2343], ["Ga", 0.6667, 0.3333, 0.2343], ["Ga", 0.8333, 0.6667, 0.2343], ["Ga", 0.8333, 0.1667, 0.2343], ["N", 0.1667, 0.6667, 0.2487], ["N", 0.3333, 1.0, 0.2487], ["N", 0.1667, 0.1667, 0.2487], ["N", 0.3333, 0.5, 0.2487], ["N", 0.5, 0.8333, 0.2487], ["N", 0.5, 0.3333, 0.2487], ["N", 0.6667, 0.6667, 0.2487], ["N", 0.8333, 1.0, 0.2487], ["N", 0.6667, 0.1667, 0.2487], ["N", 0.8333, 0.5, 0.2487], ["N", 0.0, 0.8333, 0.2487], ["N", 1.0, 0.3333, 0.2487], ["H", 0.3333, 1.0, 0.2717], ["H", 0.1667, 0.1667, 0.2717], ["H", 0.3333, 0.5, 0.2717], ["H", 0.5, 0.8333, 0.2717], ["H", 0.6667, 0.6667, 0.2717], ["H", 0.6667, 0.1667, 0.2717], ["H", 0.8333, 0.5, 0.2717], ["H", 0.0, 0.8333, 0.2717], ["H", 1.0, 0.3333, 0.2717], ["O", 0.883, 0.1971, 0.6761], ["N", 0.8443, 0.252, 0.7855], ["O", 0.6174, 0.6384, 0.9075], ["O", 0.1918, 0.3421, 0.6747], ["O", 0.3335, 0.9703, 0.9071], ["N", 0.718, 0.8145, 0.8601], ["Nb", 0.8535, 0.0127, 0.7005], ["Hf", 0.1234, 0.1398, 0.9374], ["O", 0.4705, 0.9934, 0.6733], ["O", 0.4174, 0.9229, 0.7883], ["O", 0.1113, 0.8315, 0.7932], ["N", 0.8113, 0.6436, 0.958], ["Hf", 0.6593, 0.0239, 0.9338], ["O", 0.8847, 0.6984, 0.8566], ["N", 0.15, 0.8166, 0.9579], ["N", 0.573, 0.6209, 0.7284], ["O", 0.0627, 0.9796, 0.8574], ["Hf", 0.4755, 0.6651, 0.9325], ["O", 0.0247, 0.0708, 0.7816], ["Nb", 0.8866, 0.9841, 0.873], ["O", 0.6253, 0.316, 0.6756], ["O", 0.7787, 0.0489, 0.895], ["O", 0.2586, 0.3817, 0.7333], ["Hf", 0.9764, 0.5729, 0.8773], ["O", 0.5955, 0.3056, 0.7876], ["Hf", 0.1973, 0.2513, 0.7703], ["O", 0.4941, 0.0244, 0.9578], ["O", 0.6305, 0.8412, 0.9572], ["O", 0.3833, 0.7218, 0.6707], ["O", 0.3068, 0.1622, 0.9601], ["Hf", 0.3093, 0.5084, 0.8174], ["O", 0.518, 0.535, 0.9595], ["O", 0.0241, 0.1914, 0.7209], ["O", 0.9596, 0.9549, 0.9111], ["O", 0.9121, 0.3782, 0.9011], ["O", 0.6202, 0.3372, 0.9577], ["O", 0.3543, 0.3454, 0.7997], ["O", 0.4953, 0.5125, 0.6696], ["O", 0.1911, 0.1003, 0.7376], ["O", 0.0726, 0.6643, 0.8386], ["Nb", 0.6564, 0.5041, 0.9341], ["Hf", 0.7502, 0.3474, 0.7595], ["O", 0.4927, 0.3535, 0.9105], ["O", 0.3291, 0.7013, 0.9553], ["Nb", 0.2444, 0.7891, 0.9263], ["O", 0.4914, 0.8279, 0.9048], ["Hf", 0.7186, 0.8018, 0.752], ["O", 0.9311, 0.416, 0.7294], ["O", 0.9962, 0.4932, 0.6734], ["O", 0.1163, 0.3405, 0.7965], ["O", 0.1561, 0.6099, 0.9033], ["Hf", 0.6016, 0.4834, 0.6996], ["Hf", 0.9107, 0.6838, 0.8105], ["N", 0.9124, 0.3933, 0.8448], ["Nb", 0.2098, 0.2014, 0.6999], ["Hf", 0.5268, 0.348, 0.8239], ["O", 0.4293, 0.298, 0.7145], ["Hf", 0.4786, 0.1467, 0.6998], ["O", 0.8957, 0.5186, 0.7876], ["O", 0.6265, 0.304, 0.8556], ["O", 0.9131, 0.1058, 0.8412], ["O", 0.739, 0.8874, 0.6709], ["O", 0.7767, 0.5438, 0.8981], ["Hf", 0.0344, 0.8929, 0.7551], ["O", 0.1342, 0.3012, 0.9599], ["Hf", 0.8636, 0.087, 0.7977], ["O", 0.4451, 0.7837, 0.7332], ["Nb", 0.2399, 0.0216, 0.8682], ["O", 0.0317, 0.4833, 0.9597], ["O", 0.3715, 0.9582, 0.7249], ["O", 0.6828, 0.9287, 0.7828], ["N", 0.848, 0.7795, 0.7807], ["O", 0.8139, 0.1455, 0.959], ["O", 0.1872, 0.5849, 0.7999], ["O", 0.753, 0.496, 0.7307], ["Hf", 0.5512, 0.8597, 0.8605], ["O", 0.0064, 0.9729, 0.9644], ["O", 0.0546, 0.7504, 0.7312], ["O", 0.2113, 0.5895, 0.7147], ["O", 0.3423, 0.1987, 0.8511], ["O", 0.62, 0.1616, 0.9092], ["Nb", 0.9842, 0.4216, 0.8067], ["O", 0.6341, 0.0486, 0.8464], ["Hf", 0.5371, 0.9737, 0.7532], ["Nb", 0.6912, 0.6234, 0.8659], ["O", 0.7085, 0.9803, 0.7278], ["O", 0.6889, 0.5524, 0.8238], ["O", 0.4216, 0.6002, 0.7775], ["O", 0.2207, 0.4047, 0.854], ["O", 0.4882, 0.4884, 0.8561], ["Hf", 0.0838, 0.414, 0.9244], ["O", 0.3985, 0.7164, 0.836], ["O", 0.1665, 0.7896, 0.6751], ["O", 0.0722, 0.7742, 0.9021], ["O", 0.3142, 0.4901, 0.9145], ["N", 0.8892, 0.8907, 0.7248], ["Hf", 0.9348, 0.5883, 0.7066], ["O", 0.6144, 0.1733, 0.7352], ["O", 0.3066, 0.9202, 0.8485], ["O", 0.8062, 0.6162, 0.6769], ["O", 0.3082, 0.1362, 0.6729], ["Hf", 0.4523, 0.1679, 0.9291], ["Nb", 0.3055, 0.7852, 0.6986], ["Hf", 0.742, 0.23, 0.87], ["O", 0.0464, 0.0561, 0.676], ["Hf", 0.2548, 0.7878, 0.8124], ["O", 0.2589, 0.1441, 0.9049], ["Nb", 0.3936, 0.5878, 0.7371], ["Hf", 0.0444, 0.3717, 0.7014], ["O", 0.0947, 0.2447, 0.9032], ["Hf", 0.974, 0.8068, 0.9372], ["Hf", 0.3129, 0.35, 0.884]]}, "structure_after_r2scan": {"lattice_angstrom": [[9.567, 5.524, 0.0], [-9.567, 5.524, 0.0], [0.0, 0.0, 44.348]], "sites_fractional": [["Ga", 0.0019, 0.5, 0.6314], ["Ga", 0.1674, 0.8288, 0.634], ["Ga", 0.0074, 0.0056, 0.6344], ["Ga", 0.174, 0.3357, 0.6323], ["Ga", 0.3404, 0.6733, 0.6316], ["Ga", 0.333, 0.1611, 0.6312], ["Ga", 0.5008, 0.5029, 0.6296], ["Ga", 0.6773, 0.8383, 0.6315], ["Ga", 0.5063, 0.0015, 0.6311], ["Ga", 0.6654, 0.3316, 0.634], ["Ga", 0.8306, 0.6623, 0.6349], ["Ga", 0.8408, 0.1704, 0.6341], ["N", 0.1692, 0.6662, 0.6177], ["N", 0.3328, 0.9944, 0.6179], ["N", 0.1712, 0.1691, 0.6178], ["N", 0.3334, 0.504, 0.6174], ["N", 0.5095, 0.8366, 0.6175], ["N", 0.4991, 0.331, 0.6179], ["N", 0.6726, 0.6694, 0.6175], ["N", 0.844, 0.0078, 0.6177], ["N", 0.6753, 0.1716, 0.6185], ["N", 0.8329, 0.4983, 0.6187], ["N", 0.0002, 0.8327, 0.621], ["N", 0.0069, 0.3354, 0.6184], ["Ga", 0.1669, 0.6668, 0.5741], ["Ga", 0.3327, 0.9986, 0.5741], ["Ga", 0.1667, 0.1668, 0.574], ["Ga", 0.3325, 0.5004, 0.5737], ["Ga", 0.5017, 0.8339, 0.5738], ["Ga", 0.5001, 0.3325, 0.5741], ["Ga", 0.6685, 0.6678, 0.574], ["Ga", 0.8354, 0.002, 0.5743], ["Ga", 0.6689, 0.1682, 0.5746], ["Ga", 0.8326, 0.4997, 0.5746], ["Ga", 0.9996, 0.8332, 0.5755], ["Ga", 0.0006, 0.3331, 0.5744], ["N", 0.0, 0.5, 0.5597], ["N", 0.1667, 0.8333, 0.5597], ["N", 0.0, 0.0, 0.5597], ["N", 0.1667, 0.3333, 0.5597], ["N", 0.3333, 0.6667, 0.5597], ["N", 0.3333, 0.1667, 0.5597], ["N", 0.5, 0.5, 0.5597], ["N", 0.6667, 0.8333, 0.5597], ["N", 0.5, 0.0, 0.5597], ["N", 0.6667, 0.3333, 0.5597], ["N", 0.8333, 0.6667, 0.5597], ["N", 0.8333, 0.1667, 0.5597], ["Ga", 0.0, 0.5, 0.5155], ["Ga", 0.1667, 0.8333, 0.5155], ["Ga", 0.0, 0.0, 0.5155], ["Ga", 0.1667, 0.3333, 0.5155], ["Ga", 0.3333, 0.6667, 0.5155], ["Ga", 0.3333, 0.1667, 0.5155], ["Ga", 0.5, 0.5, 0.5155], ["Ga", 0.6667, 0.8333, 0.5155], ["Ga", 0.5, 0.0, 0.5155], ["Ga", 0.6667, 0.3333, 0.5155], ["Ga", 0.8333, 0.6667, 0.5155], ["Ga", 0.8333, 0.1667, 0.5155], ["N", 0.1667, 0.6667, 0.5011], ["N", 0.3333, 1.0, 0.5011], ["N", 0.1667, 0.1667, 0.5011], ["N", 0.3333, 0.5, 0.5011], ["N", 0.5, 0.8333, 0.5011], ["N", 0.5, 0.3333, 0.5011], ["N", 0.6667, 0.6667, 0.5011], ["N", 0.8333, 1.0, 0.5011], ["N", 0.6667, 0.1667, 0.5011], ["N", 0.8333, 0.5, 0.5011], ["N", 0.0, 0.8333, 0.5011], ["N", 1.0, 0.3333, 0.5011], ["Ga", 0.1667, 0.6667, 0.457], ["Ga", 0.3333, 1.0, 0.457], ["Ga", 0.1667, 0.1667, 0.457], ["Ga", 0.3333, 0.5, 0.457], ["Ga", 0.5, 0.8333, 0.457], ["Ga", 0.5, 0.3333, 0.457], ["Ga", 0.6667, 0.6667, 0.457], ["Ga", 0.8333, 1.0, 0.457], ["Ga", 0.6667, 0.1667, 0.457], ["Ga", 0.8333, 0.5, 0.457], ["Ga", 0.0, 0.8333, 0.457], ["Ga", 1.0, 0.3333, 0.457], ["N", 0.0, 0.5, 0.4425], ["N", 0.1667, 0.8333, 0.4425], ["N", 0.0, 0.0, 0.4425], ["N", 0.1667, 0.3333, 0.4425], ["N", 0.3333, 0.6667, 0.4425], ["N", 0.3333, 0.1667, 0.4425], ["N", 0.5, 0.5, 0.4425], ["N", 0.6667, 0.8333, 0.4425], ["N", 0.5, 0.0, 0.4425], ["N", 0.6667, 0.3333, 0.4425], ["N", 0.8333, 0.6667, 0.4425], ["N", 0.8333, 0.1667, 0.4425], ["Ga", 0.0, 0.5, 0.3984], ["Ga", 0.1667, 0.8333, 0.3984], ["Ga", 0.0, 0.0, 0.3984], ["Ga", 0.1667, 0.3333, 0.3984], ["Ga", 0.3333, 0.6667, 0.3984], ["Ga", 0.3333, 0.1667, 0.3984], ["Ga", 0.5, 0.5, 0.3984], ["Ga", 0.6667, 0.8333, 0.3984], ["Ga", 0.5, 0.0, 0.3984], ["Ga", 0.6667, 0.3333, 0.3984], ["Ga", 0.8333, 0.6667, 0.3984], ["Ga", 0.8333, 0.1667, 0.3984], ["N", 0.1667, 0.6667, 0.384], ["N", 0.3333, 1.0, 0.384], ["N", 0.1667, 0.1667, 0.384], ["N", 0.3333, 0.5, 0.384], ["N", 0.5, 0.8333, 0.384], ["N", 0.5, 0.3333, 0.384], ["N", 0.6667, 0.6667, 0.384], ["N", 0.8333, 1.0, 0.384], ["N", 0.6667, 0.1667, 0.384], ["N", 0.8333, 0.5, 0.384], ["N", 0.0, 0.8333, 0.384], ["N", 1.0, 0.3333, 0.384], ["H", 0.3333, 1.0, 0.361], ["H", 0.1667, 0.1667, 0.361], ["H", 0.3333, 0.5, 0.361], ["H", 0.5, 0.8333, 0.361], ["H", 0.6667, 0.6667, 0.361], ["H", 0.6667, 0.1667, 0.361], ["H", 0.8333, 0.5, 0.361], ["H", 0.0, 0.8333, 0.361], ["H", 1.0, 0.3333, 0.361], ["Ga", 0.9999, 0.496, 0.9981], ["Ga", 0.1626, 0.8311, 0.0011], ["Ga", 0.9957, 0.9946, 0.005], ["Ga", 0.1594, 0.3303, 0.0007], ["Ga", 0.3271, 0.6707, 0.9985], ["Ga", 0.328, 0.1658, 0.0017], ["Ga", 0.4981, 0.5021, 0.0006], ["Ga", 0.6623, 0.8342, 0.9988], ["Ga", 0.496, 0.0019, 0.9993], ["Ga", 0.6616, 0.3316, 0.9993], ["Ga", 0.8276, 0.6613, 0.0006], ["Ga", 0.8313, 0.1656, 0.9993], ["N", 0.1629, 0.6645, 0.0146], ["N", 0.3299, 0.9993, 0.0147], ["N", 0.1631, 0.1663, 0.016], ["N", 0.3289, 0.5022, 0.0126], ["N", 0.4954, 0.8343, 0.0137], ["N", 0.4965, 0.3345, 0.0145], ["N", 0.6642, 0.6693, 0.0146], ["N", 0.8279, 0.9974, 0.0147], ["N", 0.6637, 0.1672, 0.0138], ["N", 0.8313, 0.4949, 0.0135], ["N", 0.9949, 0.8258, 0.0162], ["N", 0.9948, 0.3296, 0.015], ["Ga", 0.1662, 0.6659, 0.0583], ["Ga", 0.3332, 0.9997, 0.0586], ["Ga", 0.1669, 0.1675, 0.0594], ["Ga", 0.3327, 0.5008, 0.0578], ["Ga", 0.4992, 0.8335, 0.0579], ["Ga", 0.5001, 0.3338, 0.0586], ["Ga", 0.6669, 0.6679, 0.0585], ["Ga", 0.8315, 0.9997, 0.0587], ["Ga", 0.6665, 0.167, 0.058], ["Ga", 0.8336, 0.499, 0.0579], ["Ga", 0.9994, 0.8314, 0.0595], ["Ga", 0.9989, 0.3328, 0.0585], ["N", 0.0, 0.5, 0.073], ["N", 0.1667, 0.8333, 0.073], ["N", 0.0, 0.0, 0.073], ["N", 0.1667, 0.3333, 0.073], ["N", 0.3333, 0.6667, 0.073], ["N", 0.3333, 0.1667, 0.073], ["N", 0.5, 0.5, 0.073], ["N", 0.6667, 0.8333, 0.073], ["N", 0.5, 0.0, 0.073], ["N", 0.6667, 0.3333, 0.073], ["N", 0.8333, 0.6667, 0.073], ["N", 0.8333, 0.1667, 0.073], ["Ga", 0.0, 0.5, 0.1171], ["Ga", 0.1667, 0.8333, 0.1171], ["Ga", 0.0, 0.0, 0.1171], ["Ga", 0.1667, 0.3333, 0.1171], ["Ga", 0.3333, 0.6667, 0.1171], ["Ga", 0.3333, 0.1667, 0.1171], ["Ga", 0.5, 0.5, 0.1171], ["Ga", 0.6667, 0.8333, 0.1171], ["Ga", 0.5, 0.0, 0.1171], ["Ga", 0.6667, 0.3333, 0.1171], ["Ga", 0.8333, 0.6667, 0.1171], ["Ga", 0.8333, 0.1667, 0.1171], ["N", 0.1667, 0.6667, 0.1316], ["N", 0.3333, 1.0, 0.1316], ["N", 0.1667, 0.1667, 0.1316], ["N", 0.3333, 0.5, 0.1316], ["N", 0.5, 0.8333, 0.1316], ["N", 0.5, 0.3333, 0.1316], ["N", 0.6667, 0.6667, 0.1316], ["N", 0.8333, 1.0, 0.1316], ["N", 0.6667, 0.1667, 0.1316], ["N", 0.8333, 0.5, 0.1316], ["N", 0.0, 0.8333, 0.1316], ["N", 1.0, 0.3333, 0.1316], ["Ga", 0.1667, 0.6667, 0.1757], ["Ga", 0.3333, 1.0, 0.1757], ["Ga", 0.1667, 0.1667, 0.1757], ["Ga", 0.3333, 0.5, 0.1757], ["Ga", 0.5, 0.8333, 0.1757], ["Ga", 0.5, 0.3333, 0.1757], ["Ga", 0.6667, 0.6667, 0.1757], ["Ga", 0.8333, 1.0, 0.1757], ["Ga", 0.6667, 0.1667, 0.1757], ["Ga", 0.8333, 0.5, 0.1757], ["Ga", 0.0, 0.8333, 0.1757], ["Ga", 1.0, 0.3333, 0.1757], ["N", 0.0, 0.5, 0.1901], ["N", 0.1667, 0.8333, 0.1901], ["N", 0.0, 0.0, 0.1901], ["N", 0.1667, 0.3333, 0.1901], ["N", 0.3333, 0.6667, 0.1901], ["N", 0.3333, 0.1667, 0.1901], ["N", 0.5, 0.5, 0.1901], ["N", 0.6667, 0.8333, 0.1901], ["N", 0.5, 0.0, 0.1901], ["N", 0.6667, 0.3333, 0.1901], ["N", 0.8333, 0.6667, 0.1901], ["N", 0.8333, 0.1667, 0.1901], ["Ga", 0.0, 0.5, 0.2343], ["Ga", 0.1667, 0.8333, 0.2343], ["Ga", 0.0, 0.0, 0.2343], ["Ga", 0.1667, 0.3333, 0.2343], ["Ga", 0.3333, 0.6667, 0.2343], ["Ga", 0.3333, 0.1667, 0.2343], ["Ga", 0.5, 0.5, 0.2343], ["Ga", 0.6667, 0.8333, 0.2343], ["Ga", 0.5, 0.0, 0.2343], ["Ga", 0.6667, 0.3333, 0.2343], ["Ga", 0.8333, 0.6667, 0.2343], ["Ga", 0.8333, 0.1667, 0.2343], ["N", 0.1667, 0.6667, 0.2487], ["N", 0.3333, 1.0, 0.2487], ["N", 0.1667, 0.1667, 0.2487], ["N", 0.3333, 0.5, 0.2487], ["N", 0.5, 0.8333, 0.2487], ["N", 0.5, 0.3333, 0.2487], ["N", 0.6667, 0.6667, 0.2487], ["N", 0.8333, 1.0, 0.2487], ["N", 0.6667, 0.1667, 0.2487], ["N", 0.8333, 0.5, 0.2487], ["N", 0.0, 0.8333, 0.2487], ["N", 1.0, 0.3333, 0.2487], ["H", 0.3333, 1.0, 0.2717], ["H", 0.1667, 0.1667, 0.2717], ["H", 0.3333, 0.5, 0.2717], ["H", 0.5, 0.8333, 0.2717], ["H", 0.6667, 0.6667, 0.2717], ["H", 0.6667, 0.1667, 0.2717], ["H", 0.8333, 0.5, 0.2717], ["H", 0.0, 0.8333, 0.2717], ["H", 1.0, 0.3333, 0.2717], ["O", 0.8808, 0.1857, 0.6755], ["N", 0.8403, 0.246, 0.7856], ["O", 0.6243, 0.6364, 0.9071], ["O", 0.1913, 0.3344, 0.6757], ["O", 0.3351, 0.9589, 0.9069], ["N", 0.7252, 0.8134, 0.8579], ["Nb", 0.8525, 0.9983, 0.7004], ["Hf", 0.1308, 0.1369, 0.9374], ["O", 0.5125, 0.0297, 0.6709], ["O", 0.4173, 0.9195, 0.7865], ["O", 0.1142, 0.8232, 0.7922], ["N", 0.8128, 0.6394, 0.9578], ["Hf", 0.663, 0.0202, 0.9326], ["O", 0.8877, 0.6927, 0.857], ["N", 0.1497, 0.816, 0.9584], ["N", 0.5672, 0.6141, 0.7289], ["O", 0.0677, 0.9666, 0.8565], ["Hf", 0.4818, 0.664, 0.9315], ["O", 0.9962, 0.0609, 0.7828], ["Nb", 0.8962, 0.9826, 0.8725], ["O", 0.6252, 0.3223, 0.6754], ["O", 0.7803, 0.0444, 0.8938], ["O", 0.2557, 0.3674, 0.7365], ["Hf", 0.9806, 0.5686, 0.8768], ["O", 0.5896, 0.307, 0.786], ["Hf", 0.1793, 0.2321, 0.7724], ["O", 0.4996, 0.0239, 0.9573], ["O", 0.6335, 0.8394, 0.957], ["O", 0.3586, 0.7271, 0.6718], ["O", 0.3114, 0.1591, 0.9601], ["Hf", 0.305, 0.5022, 0.8165], ["O", 0.5206, 0.5327, 0.959], ["O", 0.021, 0.1801, 0.7212], ["O", 0.9689, 0.9557, 0.9106], ["O", 0.9186, 0.3695, 0.8996], ["O", 0.6245, 0.3329, 0.9573], ["O", 0.3445, 0.3343, 0.8006], ["O", 0.4973, 0.5234, 0.6694], ["O", 0.1855, 0.0876, 0.7395], ["O", 0.0867, 0.6732, 0.8406], ["Nb", 0.6596, 0.4992, 0.9335], ["Hf", 0.7425, 0.339, 0.7586], ["O", 0.4932, 0.3484, 0.9107], ["O", 0.3332, 0.7001, 0.955], ["Nb", 0.2402, 0.7806, 0.9268], ["O", 0.5061, 0.8253, 0.9029], ["Hf", 0.7191, 0.7912, 0.753], ["O", 0.9158, 0.4001, 0.7278], ["O", 0.9926, 0.4844, 0.6731], ["O", 0.1157, 0.3411, 0.7971], ["O", 0.1601, 0.6052, 0.9028], ["Hf", 0.5973, 0.4818, 0.6986], ["Hf", 0.916, 0.6772, 0.8106], ["N", 0.9078, 0.3985, 0.8439], ["Nb", 0.2094, 0.1951, 0.7012], ["Hf", 0.5245, 0.3419, 0.8235], ["O", 0.4216, 0.2961, 0.7122], ["Hf", 0.4798, 0.1423, 0.6985], ["O", 0.8993, 0.5159, 0.7856], ["O", 0.6166, 0.2741, 0.8522], ["O", 0.9386, 0.1133, 0.843], ["O", 0.7402, 0.8764, 0.6705], ["O", 0.7723, 0.528, 0.8971], ["Hf", 0.035, 0.8779, 0.7539], ["O", 0.1373, 0.2979, 0.9596], ["Hf", 0.8352, 0.0738, 0.802], ["O", 0.4245, 0.7645, 0.7337], ["Nb", 0.2462, 0.0185, 0.8678], ["O", 0.0363, 0.4842, 0.9588], ["O", 0.3658, 0.9456, 0.7216], ["O", 0.6724, 0.9145, 0.782], ["N", 0.8517, 0.7647, 0.7797], ["O", 0.8152, 0.1436, 0.9584], ["O", 0.1852, 0.5833, 0.7992], ["O", 0.7467, 0.4904, 0.7303], ["Hf", 0.5615, 0.8603, 0.8584], ["O", 0.0061, 0.973, 0.9642], ["O", 0.0647, 0.7348, 0.7302], ["O", 0.1982, 0.5633, 0.7166], ["O", 0.3393, 0.1981, 0.8512], ["O", 0.6201, 0.154, 0.9072], ["Nb", 0.9809, 0.4166, 0.8055], ["O", 0.6723, 0.0478, 0.8399], ["Hf", 0.5318, 0.9595, 0.7508], ["Nb", 0.695, 0.6203, 0.8653], ["O", 0.7044, 0.9649, 0.7272], ["O", 0.6948, 0.5432, 0.8242], ["O", 0.4317, 0.6008, 0.7796], ["O", 0.2293, 0.4129, 0.8552], ["O", 0.4948, 0.4824, 0.8565], ["Hf", 0.0891, 0.4103, 0.924], ["O", 0.4052, 0.7177, 0.8351], ["O", 0.1495, 0.782, 0.6751], ["O", 0.0678, 0.7632, 0.9035], ["O", 0.3195, 0.4888, 0.9145], ["N", 0.887, 0.8739, 0.7243], ["Hf", 0.9249, 0.5754, 0.7054], ["O", 0.6077, 0.1627, 0.7353], ["O", 0.3272, 0.9315, 0.8472], ["O", 0.8036, 0.6129, 0.6762], ["O", 0.3028, 0.124, 0.6731], ["Hf", 0.456, 0.1618, 0.9287], ["Nb", 0.2685, 0.7577, 0.7027], ["Hf", 0.7491, 0.225, 0.8683], ["O", 0.0436, 0.0478, 0.6762], ["Hf", 0.2619, 0.7874, 0.8124], ["O", 0.2641, 0.1347, 0.9049], ["Nb", 0.3891, 0.5745, 0.7395], ["Hf", 0.0326, 0.3549, 0.7015], ["O", 0.104, 0.2418, 0.903], ["Hf", 0.9751, 0.8046, 0.9376], ["Hf", 0.3163, 0.3468, 0.8837]]}, "definitions": "The barrier for holes is the channel's valence edge less the insulator's, and that for electrons is the insulator's conduction edge less the channel's. By our own rule, the glass's valence edge passes over one filled level for every 20 anions, which in oxides usually puts it 0.2 to 0.7 eV under the highest, and with nitrogen can put it further. Its conduction edge passes over up to as many empty levels that are spread over fewer than ten atoms.", "run_times": ["r²SCAN and HSE06 on the channel's crystal (4 atoms): 11 s on 16 vCPUs (Intel Xeon).", "melt, quench and vibrations of the glass with PET-MAD, 6 runs (101 atoms): 1,010 to 2,439 s each on 4 vCPUs (AMD EPYC, Intel Xeon).", "r²SCAN relaxation of the glass in the DFT code, 6 runs (101 atoms): 142 to 716 s each on 16 vCPUs (AMD EPYC, Intel Xeon).", "levels of the glass in the DFT code, once with HSE06 and twice with dielectric-dependent PBE0, 6 runs (101 atoms): 367 to 940 s each on 16 vCPUs (AMD EPYC, Intel Xeon).", "melt and quench of the insulator on the channel with PET-MAD, 10 runs (280 atoms): 668 to 1,831 s each on 16 vCPUs (AMD EPYC, Intel Xeon).", "r²SCAN relaxation of the stack in the DFT code, 10 runs (370 atoms): 425 to 1,279 s each on 16 vCPUs (Intel Xeon)."]}